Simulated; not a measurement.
{"formula": "Ba12Ag6Sn", "space_group": "Im-3", "property": "Bader charges", "method": {"name": "r²SCAN, with Bader's analysis of the density", "program": "our DFT code", "known_error": "In our tests on over 100 crystals, our DFT code's and VASP's mean charges of an element differed by 0.01 e in the median, and by about 0.3 e at most, in perchlorates, where our DFT code's match a calculation with all the electrons."}, "notes": ["A Bader charge is not an oxidation state: in a salt it's usually smaller, and in an alloy it also counts how the atoms share the space.", "Our own script averages the atoms' charges, and gives any maximum of the density on a bond between two like atoms of a non-metal or metalloid to those atoms.", "The values leave out spin–orbit coupling."], "caution": "Some of these results are doubtful; see the notes after them.", "values": {"mean_charges_e": null}, "structure": {"cell": {"a": 11.695}, "sites": [["Ba", "24g", 0, 0.1803, 0.2967], ["Ag", "12e", 0.1215, 0, 0.5], ["Sn", "2a", 0, 0, 0]], "relaxed_in": "r²SCAN", "starting_structure": "a calculated one from the Alexandria database"}, "ground_state": {"method": "r²SCAN", "program": "our DFT code", "energy_above_hull_meV_per_atom": 29, "magnetic_order": "none"}, "notes_on_the_results": {"notes": ["A run for this analysis departs from the ground state's: a moment differs by 0.24 μB. So one of the two isn't converged, or they are in different states. For that reason its figures, which follow, don't count as the crystal's values.", "Bader charges, in e, as each element's mean: Ba +0.89, Ag −1.27 and Sn −2.28.", "The density has maxima away from the nuclei, whose 0.79 electrons per formula unit belong to no atom.", "The atoms' regions have mean volumes, in Å³, of: Ba 38.5, Ag 41.3 and Sn 71.1. They leave out 2% of the cell, where the density is under 0.001 electrons per bohr³ or belongs to no atom.", "The remaining notes are on the crystal's structure and ground state.", "No moments are counted, by the atomic spheres and the net moment, but the run that gives the ground state's energy is spin-polarised, which the real crystal may not be. Its spin density's absolute value adds up to 0.21 μB per atom. Other results here may be for a state without spin."]}, "run_times": {"this_property": ["Our DFT code, r²SCAN single point with Bader charges (19 atoms, 5×5×5 k-mesh, spin-polarised): 66 s on 16 vCPUs (AMD EPYC)."]}}